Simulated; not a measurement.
{"material": "amorphous Si₆₄Ti₂₅Al₁₁ oxide", "nominal_atomic_percent": {"Al": 3.74, "O": 66.04, "Si": 21.73, "Ti": 8.49}, "how_its_cells_were_made": "The learned potential PET-MAD-S 1.6 cooled 6 melts of about 102 atoms (starting temperature 4200 to 4400 K) at 93 to 96 K/ps, with its pressure corrected to DFT's, to 45% of their starting temperature, and then to 300 K in a few ps. VASP, in r²SCAN+rVV10 without spin, then relaxed each glass's atoms and volume at 0 K. Springs kept the hot anions from pairing. So fast a quench leaves more disorder than a real glass has, and the composition may really crystallise or unmix.", "cell": "Number 6 of 6. One cell's values scatter about the glass's.", "atoms_in_the_cell": {"Al": 4, "O": 66, "Si": 22, "Ti": 8}, "structure": {"method": "A learned potential's quench, last relaxed in r²SCAN+rVV10 by our DFT code.", "cubic_cell_side_angstrom": 11.169, "positions_angstrom": {"Al": [[4.5, 1.41, 8.23], [3.28, 3.86, 8.11], [1.59, 2.96, 1.23], [2.12, 10.84, 4.95]], "O": [[10.4, 0.38, 7.63], [2.93, 9.06, 8.83], [1.87, 9.14, 5.59], [1.89, 0.25, 9.93], [10.25, 6.07, 2.87], [9.76, 0.04, 1.74], [5.83, 3.16, 1.63], [11.16, 3.85, 3.96], [5.05, 0.08, 0.48], [10.61, 4.85, 6.33], [0.73, 10.07, 0.76], [10.09, 2.37, 5.92], [7.66, 7.13, 0.15], [7.54, 9.22, 5.53], [1.02, 8.03, 10.25], [8.59, 6.95, 4.49], [8.4, 9.6, 0.15], [0.71, 4.43, 1.5], [0.19, 6.14, 8.49], [7.24, 10.88, 2.19], [0.68, 0.44, 5.47], [7.49, 1.86, 0.45], [2.06, 10.72, 3.19], [10.43, 8.69, 5.37], [0.63, 8.3, 3.14], [8.66, 4.2, 4.54], [7.51, 0.16, 7.33], [5.6, 8.73, 1.36], [7.13, 2.74, 6.85], [0.58, 1.56, 1.16], [4.72, 4.99, 3.61], [2.88, 2.14, 8.55], [9.14, 0.09, 5.29], [5.31, 2.61, 4.81], [10.31, 0.31, 10.35], [8.74, 1.94, 8.87], [0.16, 8.69, 7.87], [9.73, 7.72, 9.85], [5.17, 9.34, 9.97], [4.25, 4.57, 9.33], [6.42, 0.27, 4.98], [8.97, 8.9, 2.64], [6.95, 6.1, 2.61], [5.07, 6.04, 0.23], [7.48, 7.04, 6.9], [2.3, 2.86, 10.83], [3.7, 0.42, 5.2], [4.95, 1.2, 2.95], [3.62, 6.56, 5.39], [6.18, 6.24, 8.98], [5.29, 8.38, 7.62], [2.0, 4.64, 7.28], [4.53, 2.93, 7.15], [4.44, 10.92, 7.85], [6.05, 1.65, 8.97], [0.29, 2.26, 9.15], [6.0, 7.22, 4.73], [1.64, 5.85, 3.58], [5.73, 4.94, 5.99], [8.34, 4.14, 1.59], [2.93, 3.05, 2.42], [3.17, 9.38, 0.53], [1.02, 6.89, 6.13], [7.48, 8.55, 9.05], [6.7, 4.22, 10.54], [3.16, 8.21, 3.08]], "Si": [[8.33, 8.28, 10.38], [0.7, 5.54, 7.08], [10.41, 0.79, 6.05], [4.79, 9.66, 0.33], [5.05, 0.94, 4.55], [7.19, 3.44, 0.68], [7.67, 10.8, 5.8], [10.11, 3.8, 5.2], [10.2, 1.22, 9.01], [8.58, 10.14, 1.67], [6.59, 7.54, 8.15], [5.5, 5.23, 10.04], [7.37, 1.61, 8.07], [5.02, 5.95, 4.9], [10.97, 0.27, 0.69], [4.46, 9.47, 8.5], [0.42, 5.03, 2.92], [5.79, 3.37, 6.22], [11.14, 7.62, 9.11], [1.77, 1.85, 9.72], [7.42, 7.62, 5.4], [0.55, 8.47, 6.32]], "Ti": [[6.23, 7.01, 1.22], [6.21, 1.0, 1.48], [10.06, 7.96, 3.71], [1.89, 9.33, 2.2], [1.94, 9.6, 10.27], [2.33, 7.33, 4.36], [8.49, 5.28, 3.05], [4.55, 3.29, 2.96]]}}, "density": {"method": "The volume that VASP's r²SCAN+rVV10 gave after the learned potential's quench.", "known_error": "It was 4% from the measured density (root mean square) in 45 oxide glasses and dense films.", "g_per_cm3": 2.58}, "thermal_conductivity": {"method": "Calculated by the harmonic theory of Allen and Feldman, in r²SCAN+rVV10 without spin, by our plane-wave PAW DFT code. That relaxed the cell's atoms again at its volume, to 0.003 eV/Å, and found its force constants by perturbation theory, at 500 eV and Γ. They were interpolated to 4×4×4 wavevectors, with the long-ranged forces of the Born charges. A mode's diffusivity sums its couplings to the others by the heat flux, and we gave that sum's delta function a Gaussian's standard deviation of 1.4 meV, which is four spacings of the lower half of the modes. The modes have Bose–Einstein statistics, and the structure is frozen at every temperature. Anharmonicity, the long free paths of sound waves, any electrons' heat and a film's interfaces are left out.", "known_error": "It usually reads low, and it failed its check on films. For about 55 bulk oxide glasses at room temperature, it gave a median 0.8 of the measured value, and 0.65 to 1.1 for eight in ten. About a quarter of those were measured as diffusivities, which we multiplied by our own heat capacities. For 19 oxide and nitride films the median was 0.8 too, but that range was 0.5 to 1.6, and it predicted the changes between one laboratory's films no better than assuming none. In–Zn and In–Ga–Zn oxides read 0.45 to 0.75, and no oxide of Hf or Zr could be checked. Other temperatures are nearly unchecked, and the cold values can be much lower still, as Si₃N₄'s was at 100 K.", "at_300_k_w_per_m_k": 0.931, "along_x_y_and_z_at_300_k_w_per_m_k": [0.993, 0.954, 0.845], "by_temperature_w_per_m_k": {"100 K": 0.464, "150 K": 0.646, "200 K": 0.772, "250 K": 0.863, "300 K": 0.931, "400 K": 1.02, "500 K": 1.08, "600 K": 1.12}}, "dielectric_response": {"method": "Perturbation theory in r²SCAN+rVV10 by our DFT code, on a shifted 2×2×2 mesh, with the ions' part from the harmonic modes at Γ. One soft mode can dominate that part in a cell.", "known_error": "These weren't themselves checked against measurements. In 356 oxide cells both constants were a median 2% above those of a method in VASP, whose static constant erred by about 25% against measured oxides. That one was 1.6 to 1.8 times too high for five of nine films with much La or Zr, and only 0.4 to 0.6 of the four highest measured constants, those of Nb₂O₅, SrTa₂O₆, LaLuO₃ and a bismuth borate.", "electronic_dielectric_constant": 2.67, "static_dielectric_constant": 5.74, "mean_born_charges_e": {"Al": 2.88, "O": -1.79, "Si": 3.43, "Ti": 3.91}}, "run_times": ["r²SCAN+rVV10 relaxation, perturbation theory with a field and Allen–Feldman sums in our DFT code (100 atoms): 519 s on 16 vCPUs (AMD EPYC)."]}